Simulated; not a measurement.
{"material": "amorphous Hf₀.₉Si₀.₁O₂ on Ge", "family": "amorphous oxides melted in DFT on cubic channels", "design": {"channel": "Ge", "host": "Hf", "guest": "Si", "share": 0.1, "nitrogen": 0}, "what": "one periodic stack of amorphous Hf₀.₉Si₀.₁O₂ and Ge(001), with two interfaces", "formula": "Hf37Ge88O98Si4", "method": "A stack is periodic, with two abrupt interfaces on Ge(001), and has no native oxide, interlayer, hydrogen or fixed charge. The insulator has just enough extra anions to take the electrons of the faces' cut bonds. The insulator was first melted and quenched between the faces by the learned potential PET-MAD. It was melted again by Langevin dynamics in r²SCAN (420 eV, Γ point, steps of 3 fs, every mass set to 25 u), for 3.6 ps at 4500 K, and cooled over 8.1 ps. The channel was held as the potential had left it, and its outer three planes were freed below 1100 K. Then r²SCAN relaxed it for up to about eight steps at one k-point, with the channel's inner planes held, and lined up the two sides by the potentials at their atoms. The insulator's edges are medians over 6 cells of the glass alone, which PET-MAD quenched and r²SCAN relaxed. They are from PBE0 with 1/ε∞ of exact exchange, in one snapshot of PET-MAD's zero-point and 300 K vibrations. The channel's edges are HSE06's at r²SCAN's lattice, with the valence edge raised as spin–orbit coupling raises r²SCAN's. The code is our DFT code, but for the channel's lattice and spin–orbit shift and the glass's ε∞, which are VASP's.", "check_against_measurements": {"summary": "This method failed its check, on eight pairs whose measured values were already known, all by internal photoemission in one group. The insulator's conduction edge over the channel's valence edge was 0.46 eV off about its mean miss (root mean square), where 0.35 was asked. The same stacks gave about 0.6 without the DFT melt, and one value for every pair would give 0.22. The edge lay 0.4 eV too low on silicon, on average, with ZrO₂'s 0.9 eV too low, and 0.4 eV too high on Ge and GaAs. Barriers for holes weren't scored. The channel's gap, which the barrier for electrons subtracts, is unchecked, as are the density, the permittivity and the bonds.", "properties": {}}, "caveats": ["The channel's faces keep much of the shape that the potential gave them. In trials, about three quarters of silicon's bonds to the insulator outlasted the DFT melt, and a third of Ge's and GaAs's. A silica-rich glass may melt only in part, as half or more of a silica layer's bonds outlasted it too.", "A stack has a gap if r²SCAN gives it over 0.3 eV at its one k-point. The others are averaged in, and the mean is unsound if they are the majority.", "By our own rule, a cell is partly crystallised if its cations' strongest Bragg peak is over half a perfect crystal's. Glassy ones have 0.15 to 0.4 of it, and some lie between.", "The hybrid's gaps of these glasses can miss those of real films by about 2 eV either way. Silica's is 9.9 eV against a measured 8.9 (Afanas'ev and Stesmans, 2000)."], "against_photoemission": "This very pair wasn't compared. In the check's HfO₂ on Ge, the insulator's conduction edge over the channel's valence edge is 0.55 eV above one group's measured value, and the barrier for holes is within 0.1 eV of what follows from that group's gap of the insulator. This design may miss by another amount.", "this_stack": {"electron_barrier_ev": 3.146, "hole_barrier_ev": 2.716, "r2scan_gap_at_one_k_point_ev": 0.354}, "mean_of_all_stacks": {"electron_barrier_ev": 2.87, "hole_barrier_ev": 2.992, "percent_with_a_gap": 75.0}, "partly_crystallised": false, "strongest_bragg_peak_of_the_cations": 0.254, "mean_atom_of_the_channel_faces": {"bonds_to_insulator_anions": 2.062, "bonds_to_insulator_cations": 0.0, "bonds_along_the_face": 0.0, "share_with_under_four_bonds": 0.125}, "largest_force_left_ev_angstrom": 0.112, "without_the_dft_melt": {"electron_barrier_ev": 3.011, "hole_barrier_ev": 2.852}, "share_of_face_bonds_that_outlasted_the_dft_melt": 0.23, "share_of_insulator_bonds_that_outlasted_it": 0.13, "oxygen_oxygen_bonds": 0, "structure_from_learned_potential": {"lattice_angstrom": [[11.361, 0.0, 0.0], [0.0, 11.361, 0.0], [0.0, 0.0, 31.372]], "sites_fractional": [["Ge", 0.0289, 0.0279, 0.4539], ["Ge", 0.2304, 0.2437, 0.4447], ["Ge", 0.0256, 0.5051, 0.4506], ["Ge", 0.2284, 0.7285, 0.4582], ["Ge", 0.522, 0.0203, 0.4523], ["Ge", 0.7223, 0.2356, 0.4505], ["Ge", 0.5063, 0.5046, 0.4662], ["Ge", 0.7296, 0.7239, 0.4639], ["Ge", 0.1228, 0.3762, 0.399], ["Ge", 0.3785, 0.1252, 0.4068], ["Ge", 0.1278, 0.8748, 0.4105], ["Ge", 0.3791, 0.6217, 0.413], ["Ge", 0.6128, 0.3818, 0.4085], ["Ge", 0.8741, 0.1248, 0.4098], ["Ge", 0.6321, 0.8707, 0.4119], ["Ge", 0.8718, 0.6227, 0.4133], ["Ge", 0.9925, 0.2463, 0.3611], ["Ge", 0.2511, 0.9974, 0.3634], ["Ge", 0.9975, 0.7502, 0.3657], ["Ge", 0.2563, 0.5064, 0.3621], ["Ge", 0.4996, 0.252, 0.362], ["Ge", 0.7526, 0.9971, 0.3643], ["Ge", 0.4997, 0.7503, 0.3656], ["Ge", 0.7498, 0.4996, 0.3646], ["Ge", 0.125, 0.125, 0.3169], ["Ge", 0.375, 0.375, 0.3169], ["Ge", 0.125, 0.625, 0.3169], ["Ge", 0.375, 0.875, 0.3169], ["Ge", 0.625, 0.125, 0.3169], ["Ge", 0.875, 0.375, 0.3169], ["Ge", 0.625, 0.625, 0.3169], ["Ge", 0.875, 0.875, 0.3169], ["Ge", 0.0, 0.0, 0.2716], ["Ge", 0.25, 0.25, 0.2716], ["Ge", 0.0, 0.5, 0.2716], ["Ge", 0.25, 0.75, 0.2716], ["Ge", 0.5, 0.0, 0.2716], ["Ge", 0.75, 0.25, 0.2716], ["Ge", 0.5, 0.5, 0.2716], ["Ge", 0.75, 0.75, 0.2716], ["Ge", 0.125, 0.375, 0.2263], ["Ge", 0.375, 0.125, 0.2263], ["Ge", 0.125, 0.875, 0.2263], ["Ge", 0.375, 0.625, 0.2263], ["Ge", 0.625, 0.375, 0.2263], ["Ge", 0.875, 0.125, 0.2263], ["Ge", 0.625, 0.875, 0.2263], ["Ge", 0.875, 0.625, 0.2263], ["Ge", 0.0, 0.25, 0.1811], ["Ge", 0.25, 0.0, 0.1811], ["Ge", 0.0, 0.75, 0.1811], ["Ge", 0.25, 0.5, 0.1811], ["Ge", 0.5, 0.25, 0.1811], ["Ge", 0.75, 0.0, 0.1811], ["Ge", 0.5, 0.75, 0.1811], ["Ge", 0.75, 0.5, 0.1811], ["Ge", 0.125, 0.125, 0.1358], ["Ge", 0.375, 0.375, 0.1358], ["Ge", 0.125, 0.625, 0.1358], ["Ge", 0.375, 0.875, 0.1358], ["Ge", 0.625, 0.125, 0.1358], ["Ge", 0.875, 0.375, 0.1358], ["Ge", 0.625, 0.625, 0.1358], ["Ge", 0.875, 0.875, 0.1358], ["Ge", 0.008, 0.9938, 0.0886], ["Ge", 0.2499, 0.2533, 0.09], ["Ge", 0.9986, 0.5054, 0.0908], ["Ge", 0.2542, 0.7408, 0.0875], ["Ge", 0.5064, 0.9992, 0.0904], ["Ge", 0.7538, 0.2456, 0.0904], ["Ge", 0.5035, 0.4996, 0.0883], ["Ge", 0.7467, 0.7476, 0.0879], ["Ge", 0.1338, 0.3946, 0.0465], ["Ge", 0.3709, 0.1175, 0.0471], ["Ge", 0.1372, 0.8691, 0.0401], ["Ge", 0.3842, 0.6203, 0.0383], ["Ge", 0.6327, 0.3724, 0.0451], ["Ge", 0.8712, 0.1121, 0.045], ["Ge", 0.6363, 0.8866, 0.0405], ["Ge", 0.8685, 0.6133, 0.043], ["Ge", 0.0238, 0.2398, 0.012], ["Ge", 0.3038, 0.9627, 0.9967], ["Ge", 0.984, 0.7533, 0.0002], ["Ge", 0.2726, 0.474, 0.9879], ["Ge", 0.5222, 0.2226, 0.0061], ["Ge", 0.7924, 0.9721, 0.9832], ["Ge", 0.4667, 0.7976, 0.9997], ["Ge", 0.7678, 0.4642, 0.9923], ["O", 0.9985, 0.8427, 0.871], ["Hf", 0.1031, 0.7617, 0.7583], ["O", 0.374, 0.0149, 0.8137], ["O", 0.3556, 0.7782, 0.5858], ["O", 0.7891, 0.4982, 0.5698], ["O", 0.8555, 0.7029, 0.5982], ["Hf", 0.9772, 0.47, 0.7114], ["Hf", 0.3818, 0.8334, 0.7084], ["O", 0.0481, 0.1356, 0.5837], ["O", 0.9379, 0.2794, 0.8566], ["O", 0.1555, 0.6599, 0.6403], ["O", 0.349, 0.1766, 0.6489], ["O", 0.0752, 0.1158, 0.7434], ["O", 0.1297, 0.1424, 0.4684], ["Hf", 0.53, 0.5114, 0.6774], ["O", 0.8214, 0.3532, 0.9593], ["Hf", 0.7308, 0.2574, 0.6426], ["O", 0.6968, 0.4254, 0.8852], ["O", 0.2352, 0.9334, 0.8725], ["O", 0.742, 0.1679, 0.889], ["O", 0.0522, 0.1087, 0.9054], ["Hf", 0.6124, 0.1022, 0.9274], ["Hf", 0.7375, 0.3726, 0.7534], ["O", 0.6473, 0.8736, 0.7234], ["O", 0.5025, 0.4889, 0.9217], ["O", 0.6444, 0.0489, 0.7818], ["O", 0.417, 0.6509, 0.6879], ["O", 0.2906, 0.2162, 0.889], ["O", 0.8495, 0.0053, 0.7295], ["O", 0.456, 0.9536, 0.496], ["O", 0.0647, 0.788, 0.5782], ["O", 0.6087, 0.0958, 0.9936], ["O", 0.8329, 0.5308, 0.7469], ["O", 0.8224, 0.8119, 0.6704], ["Hf", 0.5936, 0.8238, 0.9001], ["O", 0.2972, 0.2226, 0.7448], ["Hf", 0.7925, 0.5484, 0.6309], ["O", 0.7119, 0.7652, 0.788], ["O", 0.8792, 0.6051, 0.8579], ["O", 0.6462, 0.658, 0.884], ["Hf", 0.2331, 0.1226, 0.6011], ["O", 0.6894, 0.4864, 0.8057], ["Hf", 0.3544, 0.9092, 0.5451], ["O", 0.1218, 0.6172, 0.4694], ["Si", 0.6459, 0.3843, 0.839], ["O", 0.6981, 0.9324, 0.9386], ["O", 0.5858, 0.2022, 0.619], ["O", 0.1315, 0.4073, 0.6833], ["Hf", 0.0017, 0.0404, 0.6926], ["O", 0.01, 0.6675, 0.9547], ["O", 0.4282, 0.8198, 0.7693], ["O", 0.5071, 0.375, 0.8409], ["O", 0.6519, 0.6426, 0.6569], ["O", 0.9073, 0.87, 0.9752], ["Hf", 0.9933, 0.765, 0.6414], ["O", 0.2318, 0.7429, 0.7144], ["O", 0.8942, 0.1543, 0.6619], ["Hf", 0.8297, 0.8337, 0.733], ["Hf", 0.4942, 0.0706, 0.6424], ["Hf", 0.8969, 0.2354, 0.9174], ["O", 0.6185, 0.6185, 0.4701], ["O", 0.5171, 0.254, 0.9501], ["Hf", 0.9976, 0.2644, 0.6263], ["O", 0.9868, 0.972, 0.5023], ["O", 0.3673, 0.4299, 0.671], ["Hf", 0.8046, 0.6239, 0.8033], ["Hf", 0.3702, 0.0598, 0.8767], ["O", 0.0365, 0.2911, 0.956], ["Hf", 0.2446, 0.0688, 0.7676], ["Hf", 0.0178, 0.9658, 0.5656], ["Si", 0.7828, 0.796, 0.5661], ["O", 0.6811, 0.9411, 0.8513], ["O", 0.2495, 0.2707, 0.5738], ["O", 0.6241, 0.1267, 0.4715], ["Hf", 0.6477, 0.8285, 0.6509], ["O", 0.8515, 0.9182, 0.5714], ["Hf", 0.9951, 0.6843, 0.8925], ["O", 0.4783, 0.8818, 0.6564], ["Hf", 0.0704, 0.9954, 0.8549], ["Hf", 0.0151, 0.2405, 0.8008], ["Hf", 0.5826, 0.8835, 0.7952], ["Si", 0.6332, 0.5372, 0.9117], ["Hf", 0.1739, 0.39, 0.5378], ["O", 0.2759, 0.9701, 0.7161], ["O", 0.9159, 0.3229, 0.7503], ["O", 0.1081, 0.3869, 0.7988], ["O", 0.2954, 0.3439, 0.957], ["O", 0.6582, 0.4228, 0.6417], ["O", 0.2177, 0.6817, 0.8023], ["O", 0.037, 0.9434, 0.6367], ["O", 0.6542, 0.8113, 0.5878], ["O", 0.321, 0.7046, 0.8793], ["O", 0.7773, 0.7532, 0.5163], ["O", 0.0282, 0.383, 0.5781], ["O", 0.9197, 0.0645, 0.821], ["O", 0.2579, 0.7776, 0.5103], ["Hf", 0.6677, 0.0638, 0.7172], ["O", 0.2008, 0.9881, 0.5556], ["O", 0.2412, 0.5355, 0.5551], ["O", 0.1468, 0.1439, 0.0029], ["O", 0.011, 0.4264, 0.4997], ["O", 0.6733, 0.0128, 0.6539], ["O", 0.3948, 0.0331, 0.589], ["O", 0.7059, 0.5641, 0.9557], ["O", 0.8368, 0.2565, 0.5895], ["O", 0.5013, 0.0808, 0.7064], ["O", 0.1322, 0.1774, 0.6581], ["O", 0.7829, 0.3048, 0.4947], ["Hf", 0.7519, 0.0943, 0.8318], ["O", 0.7071, 0.2743, 0.8104], ["O", 0.0929, 0.5834, 0.7371], ["Hf", 0.1834, 0.1895, 0.9408], ["O", 0.8822, 0.392, 0.658], ["O", 0.1582, 0.9022, 0.7947], ["Hf", 0.2513, 0.5684, 0.6968], ["O", 0.0119, 0.8499, 0.7101], ["O", 0.2493, 0.5748, 0.9458], ["O", 0.5108, 0.174, 0.878], ["O", 0.3085, 0.4697, 0.8668], ["O", 0.8371, 0.1054, 0.9578], ["O", 0.2644, 0.3412, 0.4857], ["Hf", 0.8712, 0.3728, 0.5429], ["Hf", 0.2688, 0.285, 0.6891], ["Hf", 0.2296, 0.5024, 0.806], ["O", 0.2876, 0.0434, 0.9474], ["O", 0.1488, 0.1337, 0.821], ["O", 0.9332, 0.6041, 0.6688], ["O", 0.4912, 0.9755, 0.9125], ["O", 0.3079, 0.494, 0.7515], ["O", 0.127, 0.5863, 0.8734], ["Hf", 0.2114, 0.6897, 0.58], ["O", 0.5974, 0.452, 0.728], ["O", 0.7068, 0.2393, 0.7092], ["Si", 0.2602, 0.5852, 0.8944], ["Hf", 0.3129, 0.819, 0.8297], ["Hf", 0.4301, 0.3383, 0.8975], ["O", 0.5128, 0.7528, 0.9496], ["O", 0.4896, 0.8242, 0.8462], ["O", 0.9314, 0.735, 0.7761]]}, "structure_after_r2scan_melt": {"lattice_angstrom": [[11.361, 0.0, 0.0], [0.0, 11.361, 0.0], [0.0, 0.0, 31.372]], "sites_fractional": [["Ge", 0.0176, 0.0334, 0.454], ["Ge", 0.2341, 0.2414, 0.4541], ["Ge", 0.0131, 0.5159, 0.4567], ["Ge", 0.2517, 0.7018, 0.4699], ["Ge", 0.5261, 0.0288, 0.4567], ["Ge", 0.7438, 0.2352, 0.4477], ["Ge", 0.535, 0.4927, 0.4565], ["Ge", 0.7193, 0.7328, 0.4594], ["Ge", 0.1222, 0.3777, 0.4081], ["Ge", 0.3726, 0.1274, 0.4098], ["Ge", 0.1358, 0.8664, 0.4172], ["Ge", 0.3833, 0.6102, 0.4128], ["Ge", 0.6331, 0.3743, 0.4027], ["Ge", 0.8798, 0.1233, 0.4036], ["Ge", 0.6239, 0.8758, 0.4107], ["Ge", 0.8724, 0.6283, 0.4131], ["Ge", 0.0026, 0.2551, 0.3619], ["Ge", 0.2494, 0.9959, 0.3663], ["Ge", 0.0027, 0.7541, 0.3675], ["Ge", 0.2503, 0.5015, 0.3648], ["Ge", 0.497, 0.2485, 0.3624], ["Ge", 0.7491, 0.9933, 0.3638], ["Ge", 0.5007, 0.7481, 0.3645], ["Ge", 0.7573, 0.5041, 0.3634], ["Ge", 0.125, 0.125, 0.3169], ["Ge", 0.375, 0.375, 0.3169], ["Ge", 0.125, 0.625, 0.3169], ["Ge", 0.375, 0.875, 0.3169], ["Ge", 0.625, 0.125, 0.3169], ["Ge", 0.875, 0.375, 0.3169], ["Ge", 0.625, 0.625, 0.3169], ["Ge", 0.875, 0.875, 0.3169], ["Ge", 0.0, 0.0, 0.2716], ["Ge", 0.25, 0.25, 0.2716], ["Ge", 0.0, 0.5, 0.2716], ["Ge", 0.25, 0.75, 0.2716], ["Ge", 0.5, 0.0, 0.2716], ["Ge", 0.75, 0.25, 0.2716], ["Ge", 0.5, 0.5, 0.2716], ["Ge", 0.75, 0.75, 0.2716], ["Ge", 0.125, 0.375, 0.2263], ["Ge", 0.375, 0.125, 0.2263], ["Ge", 0.125, 0.875, 0.2263], ["Ge", 0.375, 0.625, 0.2263], ["Ge", 0.625, 0.375, 0.2263], ["Ge", 0.875, 0.125, 0.2263], ["Ge", 0.625, 0.875, 0.2263], ["Ge", 0.875, 0.625, 0.2263], ["Ge", 0.0, 0.25, 0.1811], ["Ge", 0.25, 0.0, 0.1811], ["Ge", 0.0, 0.75, 0.1811], ["Ge", 0.25, 0.5, 0.1811], ["Ge", 0.5, 0.25, 0.1811], ["Ge", 0.75, 0.0, 0.1811], ["Ge", 0.5, 0.75, 0.1811], ["Ge", 0.75, 0.5, 0.1811], ["Ge", 0.125, 0.125, 0.1358], ["Ge", 0.375, 0.375, 0.1358], ["Ge", 0.125, 0.625, 0.1358], ["Ge", 0.375, 0.875, 0.1358], ["Ge", 0.625, 0.125, 0.1358], ["Ge", 0.875, 0.375, 0.1358], ["Ge", 0.625, 0.625, 0.1358], ["Ge", 0.875, 0.875, 0.1358], ["Ge", 0.0082, 0.9957, 0.0955], ["Ge", 0.2484, 0.2513, 0.0885], ["Ge", 0.005, 0.4961, 0.0895], ["Ge", 0.2578, 0.7414, 0.0858], ["Ge", 0.4974, 0.0038, 0.09], ["Ge", 0.7495, 0.2416, 0.0878], ["Ge", 0.5017, 0.4999, 0.088], ["Ge", 0.743, 0.7538, 0.0882], ["Ge", 0.1333, 0.3838, 0.039], ["Ge", 0.3823, 0.13, 0.0427], ["Ge", 0.121, 0.8718, 0.0475], ["Ge", 0.3901, 0.6248, 0.0326], ["Ge", 0.6071, 0.3555, 0.0437], ["Ge", 0.8908, 0.1055, 0.0459], ["Ge", 0.605, 0.8728, 0.0401], ["Ge", 0.8731, 0.6205, 0.0465], ["Ge", 0.018, 0.2314, 0.0019], ["Ge", 0.2346, 0.0161, 0.0051], ["Ge", 0.9393, 0.8037, 0.0099], ["Ge", 0.2609, 0.4995, 0.9819], ["Ge", 0.447, 0.288, 0.9922], ["Ge", 0.726, 0.9762, 0.9777], ["Ge", 0.4605, 0.7966, 0.986], ["Ge", 0.7477, 0.4786, 0.0042], ["O", 0.1594, 0.6554, 0.789], ["Hf", 0.042, 0.7858, 0.7995], ["O", 0.4231, 0.5253, 0.8377], ["O", 0.4749, 0.5705, 0.6703], ["O", 0.982, 0.4675, 0.5082], ["O", 0.3677, 0.7414, 0.6146], ["Hf", 0.4407, 0.2174, 0.7055], ["Hf", 0.8417, 0.7971, 0.6998], ["O", 0.2085, 0.5666, 0.6489], ["O", 0.8152, 0.3814, 0.9674], ["O", 0.1195, 0.6282, 0.4585], ["O", 0.0812, 0.1002, 0.6815], ["O", 0.1665, 0.4876, 0.7243], ["O", 0.1312, 0.1302, 0.4678], ["Hf", 0.5248, 0.5039, 0.7853], ["O", 0.9202, 0.8697, 0.8405], ["Hf", 0.6978, 0.0066, 0.7587], ["O", 0.3333, 0.4446, 0.9347], ["O", 0.95, 0.4577, 0.7235], ["O", 0.4636, 0.9872, 0.9095], ["O", 0.1575, 0.4172, 0.8209], ["Hf", 0.5867, 0.8833, 0.8785], ["Hf", 0.0582, 0.5012, 0.7746], ["O", 0.92, 0.6449, 0.6755], ["O", 0.7496, 0.128, 0.9629], ["O", 0.8386, 0.9261, 0.5704], ["O", 0.3843, 0.0678, 0.6801], ["O", 0.6703, 0.7789, 0.8354], ["O", 0.0994, 0.7189, 0.5795], ["O", 0.5824, 0.2617, 0.6715], ["O", 0.6199, 0.6171, 0.4718], ["O", 0.1716, 0.2884, 0.893], ["O", 0.6153, 0.0469, 0.6257], ["O", 0.446, 0.3892, 0.7446], ["Hf", 0.3074, 0.8933, 0.8968], ["O", 0.0317, 0.0237, 0.5844], ["Hf", 0.0528, 0.5052, 0.6686], ["O", 0.4111, 0.2755, 0.8631], ["O", 0.0168, 0.6828, 0.8912], ["O", 0.58, 0.7693, 0.9391], ["Hf", 0.0635, 0.1744, 0.6247], ["O", 0.7214, 0.5032, 0.8434], ["Hf", 0.5399, 0.0275, 0.5694], ["O", 0.7531, 0.7853, 0.5111], ["Si", 0.6581, 0.7657, 0.7841], ["O", 0.7524, 0.9289, 0.9197], ["O", 0.5573, 0.0911, 0.7372], ["O", 0.9796, 0.2501, 0.5652], ["Hf", 0.0883, 0.9359, 0.6977], ["O", 0.1379, 0.5669, 0.9528], ["O", 0.9283, 0.3694, 0.8], ["O", 0.7034, 0.7288, 0.6674], ["O", 0.6228, 0.5816, 0.6077], ["O", 0.5047, 0.2149, 0.9473], ["Hf", 0.7298, 0.1242, 0.6616], ["O", 0.2553, 0.9043, 0.7104], ["O", 0.8642, 0.1444, 0.6236], ["Hf", 0.7929, 0.5922, 0.6316], ["Hf", 0.324, 0.3053, 0.5634], ["Hf", 0.8144, 0.2509, 0.9271], ["O", 0.5213, 0.402, 0.501], ["O", 0.914, 0.4256, 0.8826], ["Hf", 0.5371, 0.7195, 0.6377], ["O", 0.4741, 0.1999, 0.5557], ["O", 0.8344, 0.723, 0.5882], ["Hf", 0.7675, 0.3424, 0.8304], ["Hf", 0.2319, 0.0097, 0.8067], ["O", 0.0104, 0.0106, 0.8958], ["Hf", 0.7883, 0.3849, 0.7236], ["Hf", 0.8775, 0.1011, 0.5557], ["Si", 0.7493, 0.8148, 0.5621], ["O", 0.2252, 0.766, 0.9266], ["O", 0.2794, 0.3044, 0.5013], ["O", 0.6156, 0.1564, 0.4641], ["Hf", 0.3316, 0.9123, 0.6439], ["O", 0.9254, 0.035, 0.4982], ["Hf", 0.3061, 0.4151, 0.8733], ["O", 0.3865, 0.9828, 0.5922], ["Hf", 0.916, 0.8514, 0.9063], ["Hf", 0.3205, 0.6964, 0.8175], ["Hf", 0.8655, 0.5844, 0.8637], ["Si", 0.7018, 0.6999, 0.9506], ["Hf", 0.6267, 0.2874, 0.5366], ["O", 0.6626, 0.5743, 0.9687], ["O", 0.943, 0.6246, 0.807], ["O", 0.1463, 0.1461, 0.9866], ["O", 0.2396, 0.9937, 0.9484], ["O", 0.6704, 0.3566, 0.5899], ["O", 0.3385, 0.8664, 0.7868], ["O", 0.4703, 0.8463, 0.6806], ["O", 0.1531, 0.8862, 0.6394], ["O", 0.2289, 0.5952, 0.8718], ["O", 0.6184, 0.834, 0.5829], ["O", 0.1932, 0.4591, 0.5672], ["O", 0.6798, 0.3775, 0.7759], ["O", 0.2896, 0.6714, 0.522], ["Hf", 0.5574, 0.4186, 0.6337], ["O", 0.5094, 0.9692, 0.5071], ["O", 0.0562, 0.348, 0.6415], ["O", 0.8619, 0.9685, 0.0122], ["O", 0.7752, 0.3017, 0.4967], ["O", 0.6992, 0.1218, 0.5484], ["O", 0.3596, 0.3494, 0.6735], ["O", 0.8907, 0.2047, 0.8647], ["O", 0.94, 0.5127, 0.6101], ["O", 0.7661, 0.9805, 0.7015], ["O", 0.3319, 0.0944, 0.7661], ["O", 0.4248, 0.4249, 0.5922], ["Hf", 0.9497, 0.0479, 0.831], ["O", 0.0, 0.8063, 0.737], ["O", 0.6018, 0.0354, 0.848], ["Hf", 0.1386, 0.1204, 0.917], ["O", 0.8019, 0.2268, 0.7091], ["O", 0.4279, 0.7944, 0.8628], ["Hf", 0.9993, 0.8572, 0.6001], ["O", 0.8185, 0.0889, 0.794], ["O", 0.9988, 0.8317, 0.9598], ["O", 0.0715, 0.9697, 0.7842], ["O", 0.5694, 0.8724, 0.7677], ["O", 0.9855, 0.2224, 0.9455], ["O", 0.22, 0.209, 0.5983], ["Hf", 0.0226, 0.4167, 0.5664], ["Hf", 0.34, 0.4993, 0.703], ["Hf", 0.0385, 0.3128, 0.8496], ["O", 0.1906, 0.8366, 0.8426], ["O", 0.0889, 0.1571, 0.8253], ["O", 0.7761, 0.8226, 0.7613], ["O", 0.7759, 0.7805, 0.9846], ["O", 0.3884, 0.6107, 0.7635], ["O", 0.6352, 0.6343, 0.769], ["Hf", 0.2433, 0.6334, 0.5851], ["O", 0.9409, 0.8854, 0.6597], ["O", 0.7222, 0.4644, 0.6742], ["Si", 0.1515, 0.6533, 0.9105], ["Hf", 0.4192, 0.9477, 0.7349], ["Hf", 0.5214, 0.1641, 0.8877], ["O", 0.7894, 0.6945, 0.9084], ["O", 0.2539, 0.051, 0.8696], ["O", 0.6767, 0.2678, 0.8811]]}, "structure_after_r2scan": {"lattice_angstrom": [[11.361, 0.0, 0.0], [0.0, 11.361, 0.0], [0.0, 0.0, 31.372]], "sites_fractional": [["Ge", 0.0118, 0.0355, 0.4566], ["Ge", 0.2304, 0.2379, 0.4561], ["Ge", 0.0084, 0.5127, 0.4571], ["Ge", 0.2437, 0.7045, 0.4699], ["Ge", 0.5235, 0.0258, 0.4581], ["Ge", 0.738, 0.2402, 0.4491], ["Ge", 0.534, 0.4957, 0.4563], ["Ge", 0.716, 0.7323, 0.4606], ["Ge", 0.1203, 0.3749, 0.4097], ["Ge", 0.3741, 0.1257, 0.4117], ["Ge", 0.1301, 0.8718, 0.4188], ["Ge", 0.3803, 0.6134, 0.4141], ["Ge", 0.6318, 0.376, 0.4019], ["Ge", 0.8769, 0.1264, 0.4047], ["Ge", 0.6215, 0.8774, 0.4114], ["Ge", 0.8684, 0.6292, 0.4134], ["Ge", 0.0007, 0.253, 0.3619], ["Ge", 0.2483, 0.997, 0.3668], ["Ge", 0.0018, 0.7531, 0.368], ["Ge", 0.2499, 0.4996, 0.3652], ["Ge", 0.4966, 0.2483, 0.3634], ["Ge", 0.7484, 0.9963, 0.3634], ["Ge", 0.4974, 0.7481, 0.366], ["Ge", 0.7555, 0.5068, 0.3623], ["Ge", 0.125, 0.125, 0.3169], ["Ge", 0.375, 0.375, 0.3169], ["Ge", 0.125, 0.625, 0.3169], ["Ge", 0.375, 0.875, 0.3169], ["Ge", 0.625, 0.125, 0.3169], ["Ge", 0.875, 0.375, 0.3169], ["Ge", 0.625, 0.625, 0.3169], ["Ge", 0.875, 0.875, 0.3169], ["Ge", 0.0, 0.0, 0.2716], ["Ge", 0.25, 0.25, 0.2716], ["Ge", 0.0, 0.5, 0.2716], ["Ge", 0.25, 0.75, 0.2716], ["Ge", 0.5, 0.0, 0.2716], ["Ge", 0.75, 0.25, 0.2716], ["Ge", 0.5, 0.5, 0.2716], ["Ge", 0.75, 0.75, 0.2716], ["Ge", 0.125, 0.375, 0.2263], ["Ge", 0.375, 0.125, 0.2263], ["Ge", 0.125, 0.875, 0.2263], ["Ge", 0.375, 0.625, 0.2263], ["Ge", 0.625, 0.375, 0.2263], ["Ge", 0.875, 0.125, 0.2263], ["Ge", 0.625, 0.875, 0.2263], ["Ge", 0.875, 0.625, 0.2263], ["Ge", 0.0, 0.25, 0.1811], ["Ge", 0.25, 0.0, 0.1811], ["Ge", 0.0, 0.75, 0.1811], ["Ge", 0.25, 0.5, 0.1811], ["Ge", 0.5, 0.25, 0.1811], ["Ge", 0.75, 0.0, 0.1811], ["Ge", 0.5, 0.75, 0.1811], ["Ge", 0.75, 0.5, 0.1811], ["Ge", 0.125, 0.125, 0.1358], ["Ge", 0.375, 0.375, 0.1358], ["Ge", 0.125, 0.625, 0.1358], ["Ge", 0.375, 0.875, 0.1358], ["Ge", 0.625, 0.125, 0.1358], ["Ge", 0.875, 0.375, 0.1358], ["Ge", 0.625, 0.625, 0.1358], ["Ge", 0.875, 0.875, 0.1358], ["Ge", 0.0117, 0.9942, 0.0945], ["Ge", 0.2493, 0.2517, 0.0878], ["Ge", 0.0032, 0.5024, 0.0882], ["Ge", 0.2576, 0.7401, 0.0866], ["Ge", 0.4981, 0.0026, 0.0896], ["Ge", 0.7491, 0.2421, 0.0881], ["Ge", 0.4999, 0.4964, 0.0868], ["Ge", 0.7434, 0.7521, 0.0874], ["Ge", 0.1317, 0.3854, 0.0382], ["Ge", 0.3913, 0.1396, 0.0432], ["Ge", 0.1268, 0.8723, 0.0461], ["Ge", 0.3858, 0.6234, 0.0328], ["Ge", 0.6078, 0.3499, 0.0425], ["Ge", 0.8875, 0.1058, 0.0468], ["Ge", 0.6013, 0.8714, 0.0392], ["Ge", 0.8735, 0.6232, 0.043], ["Ge", 0.0139, 0.2308, 0.002], ["Ge", 0.2406, 0.021, 0.0057], ["Ge", 0.9424, 0.8124, 0.0084], ["Ge", 0.2516, 0.503, 0.9811], ["Ge", 0.4466, 0.2945, 0.9881], ["Ge", 0.7216, 0.9705, 0.9773], ["Ge", 0.4567, 0.7959, 0.9856], ["Ge", 0.7437, 0.4783, 0.0031], ["O", 0.1458, 0.6555, 0.7866], ["Hf", 0.0258, 0.7867, 0.799], ["O", 0.4103, 0.5286, 0.8353], ["O", 0.462, 0.5804, 0.6701], ["O", 0.9741, 0.4755, 0.5093], ["O", 0.3559, 0.7497, 0.6136], ["Hf", 0.4402, 0.2245, 0.7043], ["Hf", 0.8279, 0.8045, 0.7017], ["O", 0.1998, 0.5716, 0.6514], ["O", 0.8033, 0.3844, 0.963], ["O", 0.112, 0.6288, 0.4585], ["O", 0.0703, 0.1022, 0.6822], ["O", 0.1534, 0.4816, 0.7241], ["O", 0.1272, 0.13, 0.4719], ["Hf", 0.4994, 0.4984, 0.7823], ["O", 0.908, 0.8741, 0.8398], ["Hf", 0.6778, 0.012, 0.767], ["O", 0.3251, 0.4509, 0.934], ["O", 0.9342, 0.4683, 0.7259], ["O", 0.4654, 0.9877, 0.9074], ["O", 0.1624, 0.4138, 0.82], ["Hf", 0.581, 0.8782, 0.8763], ["Hf", 0.052, 0.4985, 0.7767], ["O", 0.9068, 0.6513, 0.6759], ["O", 0.7455, 0.1245, 0.9658], ["O", 0.8276, 0.9308, 0.5709], ["O", 0.3743, 0.0747, 0.682], ["O", 0.6526, 0.7666, 0.8344], ["O", 0.0899, 0.7239, 0.582], ["O", 0.5813, 0.264, 0.6709], ["O", 0.6195, 0.6167, 0.4739], ["O", 0.1764, 0.2791, 0.8956], ["O", 0.6087, 0.0494, 0.6289], ["O", 0.4243, 0.3808, 0.7446], ["Hf", 0.3071, 0.8937, 0.8981], ["O", 0.0223, 0.0298, 0.5855], ["Hf", 0.0369, 0.5095, 0.67], ["O", 0.4133, 0.2841, 0.8602], ["O", 0.0119, 0.6964, 0.8925], ["O", 0.5751, 0.7672, 0.9383], ["Hf", 0.0522, 0.1806, 0.6258], ["O", 0.7492, 0.4553, 0.8575], ["Hf", 0.5328, 0.0311, 0.572], ["O", 0.7449, 0.7919, 0.5111], ["Si", 0.6441, 0.7593, 0.7832], ["O", 0.7429, 0.931, 0.9173], ["O", 0.5498, 0.0983, 0.7404], ["O", 0.9716, 0.2534, 0.5649], ["Hf", 0.0789, 0.9374, 0.6972], ["O", 0.1313, 0.5745, 0.9535], ["O", 0.9272, 0.3687, 0.8031], ["O", 0.6926, 0.7387, 0.668], ["O", 0.6111, 0.592, 0.6091], ["O", 0.502, 0.2135, 0.9437], ["Hf", 0.723, 0.1273, 0.6653], ["O", 0.2447, 0.9063, 0.71], ["O", 0.8538, 0.1459, 0.6251], ["Hf", 0.779, 0.5995, 0.6322], ["Hf", 0.3142, 0.3117, 0.5652], ["Hf", 0.8035, 0.2442, 0.9274], ["O", 0.5207, 0.404, 0.4999], ["O", 0.9803, 0.4508, 0.8874], ["Hf", 0.5254, 0.7286, 0.6381], ["O", 0.4661, 0.2055, 0.5586], ["O", 0.8242, 0.7265, 0.5884], ["Hf", 0.7639, 0.308, 0.8261], ["Hf", 0.2175, 0.0079, 0.8076], ["O", 0.9985, 0.0137, 0.8944], ["Hf", 0.7726, 0.3966, 0.7242], ["Hf", 0.8657, 0.1059, 0.5569], ["Si", 0.7397, 0.8188, 0.5624], ["O", 0.2173, 0.7709, 0.9272], ["O", 0.2711, 0.3045, 0.5033], ["O", 0.6134, 0.1537, 0.464], ["Hf", 0.3197, 0.9199, 0.644], ["O", 0.917, 0.0406, 0.4998], ["Hf", 0.3026, 0.419, 0.8723], ["O", 0.3762, 0.993, 0.5931], ["Hf", 0.9073, 0.8505, 0.9055], ["Hf", 0.3032, 0.6983, 0.8153], ["Hf", 0.8756, 0.5704, 0.8672], ["Si", 0.7004, 0.7005, 0.9489], ["Hf", 0.6169, 0.2914, 0.5379], ["O", 0.6635, 0.5766, 0.9692], ["O", 0.935, 0.6217, 0.8092], ["O", 0.1397, 0.1395, 0.9871], ["O", 0.2479, 0.0017, 0.9484], ["O", 0.6566, 0.3665, 0.5905], ["O", 0.3256, 0.861, 0.785], ["O", 0.4588, 0.8536, 0.6799], ["O", 0.1417, 0.8909, 0.6388], ["O", 0.22, 0.599, 0.8717], ["O", 0.6085, 0.8389, 0.5823], ["O", 0.181, 0.4641, 0.5689], ["O", 0.6651, 0.38, 0.7775], ["O", 0.2788, 0.6798, 0.5229], ["Hf", 0.5394, 0.4298, 0.6336], ["O", 0.5031, 0.9755, 0.5089], ["O", 0.0433, 0.3537, 0.643], ["O", 0.8559, 0.9681, 0.0148], ["O", 0.7676, 0.3025, 0.4985], ["O", 0.6891, 0.128, 0.5508], ["O", 0.3705, 0.3588, 0.6684], ["O", 0.8919, 0.2172, 0.8673], ["O", 0.925, 0.5148, 0.6106], ["O", 0.7549, 0.9883, 0.7093], ["O", 0.3232, 0.0879, 0.7686], ["O", 0.4141, 0.4392, 0.5896], ["Hf", 0.942, 0.0547, 0.831], ["O", 0.9903, 0.8082, 0.736], ["O", 0.5926, 0.0211, 0.8394], ["Hf", 0.1315, 0.1171, 0.9184], ["O", 0.7957, 0.2382, 0.7111], ["O", 0.4175, 0.7945, 0.8621], ["Hf", 0.9888, 0.8626, 0.6006], ["O", 0.7979, 0.1149, 0.7991], ["O", 0.996, 0.855, 0.9585], ["O", 0.0532, 0.9714, 0.7844], ["O", 0.5576, 0.8684, 0.766], ["O", 0.9778, 0.2168, 0.9456], ["O", 0.2085, 0.2172, 0.5997], ["Hf", 0.0119, 0.4205, 0.5675], ["Hf", 0.3229, 0.5056, 0.7003], ["Hf", 0.0447, 0.3176, 0.8528], ["O", 0.1759, 0.8348, 0.8398], ["O", 0.0874, 0.1522, 0.8277], ["O", 0.7661, 0.8157, 0.7642], ["O", 0.7775, 0.7864, 0.9802], ["O", 0.3708, 0.6063, 0.7587], ["O", 0.6159, 0.6276, 0.768], ["Hf", 0.2349, 0.6369, 0.5853], ["O", 0.9264, 0.8919, 0.6596], ["O", 0.7064, 0.4729, 0.6739], ["Si", 0.1446, 0.6583, 0.9109], ["Hf", 0.4066, 0.9517, 0.7359], ["Hf", 0.512, 0.1588, 0.8845], ["O", 0.7865, 0.6904, 0.9068], ["O", 0.2506, 0.0451, 0.8701], ["O", 0.6728, 0.2349, 0.8786]]}, "definitions": "The barrier for holes is the channel's valence edge less the insulator's, and that for electrons is the insulator's conduction edge less the channel's. By our own rule, the glass's valence edge passes over one filled level for every 20 anions, which in oxides usually puts it 0.2 to 0.7 eV under the highest, and with nitrogen can put it further. Its conduction edge passes over up to as many empty levels that are spread over fewer than ten atoms.", "run_times": ["r²SCAN and HSE06 on the channel's crystal in our DFT code (8 atoms): 44 s on 16 vCPUs (Intel Xeon).", "melt, quench and vibrations of the glass with PET-MAD, 6 runs (99 atoms): 1,576 to 2,757 s each on 4 vCPUs (AMD EPYC).", "r²SCAN relaxation of the glass in our DFT code, 6 runs (99 atoms): 158 to 299 s each on 16 vCPUs (AMD EPYC, Intel Xeon).", "levels of the glass in our DFT code, once with HSE06 and twice with dielectric-dependent PBE0, 6 runs (99 atoms): 419 to 753 s each on 16 vCPUs (AMD EPYC, Intel Xeon).", "melt and quench of the insulator on the channel with PET-MAD, 4 runs (227 atoms): 627 to 1,348 s each on 16 vCPUs (AMD EPYC, Intel Xeon).", "r²SCAN dynamics of the stack in our DFT code, 156 runs (227 atoms): 1,247 to 5,417 s each on 16 vCPUs (AMD EPYC, Intel Xeon).", "r²SCAN relaxation of the stack in our DFT code, 8 runs (227 atoms): 374 to 688 s each on 16 vCPUs (AMD EPYC, Intel Xeon)."]}